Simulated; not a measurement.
{"formula": "Sc3NiIr2Al3", "space_group": "P-62m", "property": "electric field gradients and quadrupole couplings", "method": {"name": "r²SCAN", "program": "dft", "known_error": "These runs use's own PAW data, which differ from the ground state's."}, "notes": ["The gradients are for atoms at rest. Vzz is the tensor's principal value of largest size. A coupling is the size of eQVzz/h, for the isotope's tabulated quadrupole moment Q (Stone, IAEA, INDC(NDS)-0833, 2021).", "Spin–orbit coupling is left out, which can move the gradients at and beside Ir. In our tests it moved some heavy elements' by next to nothing, and Bi's in Bi₂Se₃ by over half."], "caution": "Some of these results are doubtful; see the notes after them.", "structure": {"cell": {"a": 6.773, "c": 3.735}, "sites": [["Sc", "3f", 0.4078, 0, 0], ["Ni", "1a", 0, 0, 0], ["Ir", "2d", "1/3", "2/3", 0.5], ["Al", "3g", 0.7588, 0, 0.5]], "relaxed_in": "r²SCAN", "starting_structure": "a calculated one from the Open Quantum Materials Database"}, "values": {"sites": {"Sc": {"Vzz_1e21_V_per_m2": 1.94, "asymmetry": 0.98, "isotope": "45Sc", "quadrupole_coupling_size_MHz": 10.3, "highest_NQR_line_MHz": 1.99}, "Ni": {"Vzz_1e21_V_per_m2": null}, "Ir": {"Vzz_1e21_V_per_m2": 25.9, "asymmetry": 0.0, "Vzz_axis": "along c", "isotope": "191Ir", "quadrupole_coupling_size_MHz": 511, "highest_NQR_line_MHz": 256}, "Al": {"Vzz_1e21_V_per_m2": -0.7, "asymmetry": 0.02, "isotope": "27Al", "quadrupole_coupling_size_MHz": 2.47, "highest_NQR_line_MHz": 0.741}}}, "ground_state": {"method": "r²SCAN", "program": "dft", "energy_above_hull_meV_per_atom": 64, "magnetic_order": "none"}, "notes_on_the_results": {"notes": ["In 10²¹ V/m², Vzz comes out as +0.59 (asymmetry 0.00) at Ni. That isn't given as a value, since it changes much with the k-points.", "By Löwdin's projections in the DFT code, Ir's d orbitals hold 8.23 electrons, and dxy + dx²−y² − (dxz + dyz)/2 − dz² is −0.07, with z along the axis of Vzz. These counts move charge from anions to cations, so they compare only between sites with like neighbours, and to about 0.03 electron. A positive imbalance makes Vzz more positive, but uneven p orbitals, which aren't counted, often outweigh it.", "The gradient at Ir is less sure than the known error says.", "At Sc and Al, a coarser mesh of k-points may change the gradient by up to a quarter, or by 0.04 × 10²¹ V/m² where it is small.", "Where the asymmetry is near 1, Vzz's sign and axis say little."]}, "run_times": {"this_property": ["r²SCAN single point with electric field gradients (9 atoms, 3,168 k-points): 94 s on 4 vCPUs (Intel Xeon).", "r²SCAN single point with electric field gradients on a coarser k-mesh as a check (9 atoms, 1,700 k-points): 35 s on 4 vCPUs (Intel Xeon).", "r²SCAN single point (9 atoms, 896 k-points): 23 s on 4 vCPUs (Intel Xeon).", "Together these used 10 vCPU-minutes."]}}